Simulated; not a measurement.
{"formula": "PtAgSb", "space_group": "F-43m", "property": "band gap", "method": {"name": "HSE06, without phonons or spin–orbit coupling, but for the values that name the coupling", "program": "dft", "known_error": "In our tests HSE06 closed several narrow gaps, of up to 0.3 eV, and an optical one of 0.75 eV. A zero can also be false where the real crystal has a lower symmetry."}, "values": {"band_gap_eV": 0.0, "band_gap_with_spin_orbit_eV": 0.0}, "structure": {"cell": {"a": 6.315}, "sites": [["Pt", "4a", 0, 0, 0], ["Ag", "4c", 0.25, 0.25, 0.25], ["Sb", "4d", 0.75, 0.75, 0.75]], "relaxed_in": "r²SCAN", "starting_structure": "a calculated one from the Alexandria database"}, "ground_state": {"method": "r²SCAN", "program": "dft", "energy_above_hull_meV_per_atom": 100, "band_gap_eV": 0.0, "band_gap_with_spin_orbit_eV": 0.0, "magnetic_order": "none"}, "notes_on_the_results": {"notes": ["When HSE06 is made self-consistent with spin–orbit coupling, there is still no gap."]}, "run_times": {"this_property": ["HSE06 single point with band energies (3 atoms, 6×6×6 k-mesh, bands at 3 k-points): 15 s on 16 vCPUs (Intel Xeon).", "r²SCAN+SOC single point with band energies (3 atoms, 432 k-points, with a search for the band edges over many further k-points): 11 s on 4 vCPUs (Intel Xeon).", "HSE06+SOC single point (3 atoms, 6×6×6 k-mesh): 67 s on 16 vCPUs (Intel Xeon).", "Together these used 23 vCPU-minutes."]}}